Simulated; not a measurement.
{"formula": "Ca2Au7Sn", "space_group": "P-4m2", "property": "relaxed structure and formation energy", "method": {"name": "r²SCAN", "program": "dft", "known_error": "On alloys and other crystals with few anions or none in our tests, it missed measured formation enthalpies by 0.05 eV per atom and volumes by 1.5% on average. Its competing phases and elements may have used any of our builds. Put on one zero, their energies agreed within 0.13 meV per atom in nine of ten, but about one magnetic run in fifty ended in another state."}, "notes": ["A learned potential took the relaxation's first steps, and DFT finished it. No distortion of lower symmetry was looked for, except any that an order of spins or orbitals brings, so the crystal may be unstable against one.", "The values with spin–orbit coupling rest on a further run, with no atom moved. All the others leave it out.", "The hull is built from a list of measured and predicted phases of these elements, in the same method. Most of those were relaxed by a learned potential and then loosely by DFT, which in a few left the potential's cell as it was.", "In our tests the cohesive energies of 22 transition metals missed by 0.4 eV per atom on average, and a compound carries its elements' errors in proportion.", "The states at the Fermi level are averaged over about 0.1 eV.", "A label such as Au1 counts that element's sites, in the structure's order.", "The formation energy is relative to fcc Ca, fcc Au and grey Sn.", "Our list of phases has no other structure of this formula, so none was compared.", "r²SCAN puts grey tin, the reference for Sn, about 0.1 eV per atom too far below white tin, the metal (against the real difference in Mehl et al., arXiv:2010.07168). So a metal's formation energy can be about 0.1 eV too high for each Sn atom, as our fit to measured intermetallics also finds, with a wide scatter. That changes its energy above the hull only where elemental Sn is a competing phase."], "values": {"formation_energy_eV_per_atom": -0.485, "energy_above_hull_meV_per_atom": 45, "cohesive_energy_eV_per_atom": 3.62, "band_gap_eV": 0.0, "states_at_fermi_level_per_eV_per_atom": 0.33, "unenhanced_sommerfeld_coefficient_mJ_per_K2_per_mol_of_atoms": 0.78, "density_g_per_cm3": 12.02, "volume_Å3_per_atom": 21.8, "magnetic_order": "none", "formation_energy_with_spin_orbit_eV_per_atom": -0.487, "band_gap_with_spin_orbit_eV": 0.0, "states_at_fermi_level_with_spin_orbit_per_eV_per_atom": 0.35, "dimensions_of_bonding": 3, "is_polar": false, "nearest_neighbours_Å": {"Au–Au": 2.65, "Au–Sn": 2.86, "Ca–Au": 3.13}, "neighbours": {"Ca": "8 Au (4 at 3.13 and 4 at 3.19 Å)", "Au1 and Au2": "8 Au at 2.82 to 2.86 Å", "Au3": "4 Sn at 2.86 Å and 4 Au at 2.87 Å", "Au4": "3 Au (1 at 2.65 and 2 at 2.87 Å), 2 Sn at 2.87 Å and 4 Ca at 3.19 Å", "Au5": "5 Au (1 at 2.65 and 4 at 2.82 Å) and 4 Ca at 3.13 Å", "Sn": "8 Au (4 at 2.86 and 4 at 2.87 Å)"}, "shortest_distances_of_other_pairs_Å": {"Ca–Sn": 3.98}, "lowest_mixture_of_other_formulas": [{"formula": "Ca2Au7", "space_group": "Cmcm", "share_of_atoms": 0.643, "formation_energy_eV_per_atom": -0.571, "structure_is_by_analogy": true}, {"formula": "Ca4Au10Sn3", "space_group": "Cmce", "share_of_atoms": 0.243, "formation_energy_eV_per_atom": -0.61, "structure_is_by_analogy": true}, {"formula": "AuSn", "space_group": "P6_3/mmc", "share_of_atoms": 0.114, "formation_energy_eV_per_atom": -0.13, "structure_is_from": "the Materials Project"}], "energy_above_that_mixture_meV_per_atom": 45}, "structure": {"cell": {"a": 4.049, "c": 13.296}, "sites": [["Ca", "2g", 0, 0.5, 0.2424], ["Au", "1a", 0, 0, 0], ["Au", "1b", 0.5, 0.5, 0], ["Au", "1c", 0.5, 0.5, 0.5], ["Au", "2g", 0, 0.5, 0.6527], ["Au", "2g", 0, 0.5, 0.8521], ["Sn", "1d", 0, 0, 0.5]], "relaxed_in": "r²SCAN", "before_relaxation": {"source": "a calculated one from the Alexandria database", "space_group": "P-4m2", "cell": {"a": 4.077, "c": 13.518}, "sites": [["Ca", "2g", 0, 0.5, 0.2396], ["Au", "1a", 0, 0, 0], ["Au", "1b", 0.5, 0.5, 0], ["Au", "1c", 0.5, 0.5, 0.5], ["Au", "2g", 0, 0.5, 0.6534], ["Au", "2g", 0, 0.5, 0.852], ["Sn", "1d", 0, 0, 0.5]]}}, "notes_on_the_results": {"notes": ["No lower state came from starting with parallel spins."]}, "run_times": {"relaxation_and_ground_state": ["The learned potential PET-MAD, first guess at the structure, which DFT may not use (10 atoms): 14 s on 4 vCPUs (AMD EPYC).", "r²SCAN single point, 5 runs (10 atoms): from 10 s (50 k-points, spin-polarised) to 27 s (392 k-points) on 4 vCPUs (AMD EPYC), summing to 85 s.", "r²SCAN relaxation, 2 runs (10 atoms): 14 s (243 k-points, 4 steps) and 21 s (392 k-points, 5 steps) on 16 vCPUs (Intel Xeon).", "r²SCAN single point with band energies (10 atoms, 196 k-points, bands at 123 k-points): 22 s on 16 vCPUs (Intel Xeon).", "r²SCAN single point with density of states (10 atoms, 147 k-points, 1,176-point k-mesh for the density of states): 16 s on 16 vCPUs (Intel Xeon).", "r²SCAN+SOC single point with density of states (10 atoms, 147 k-points, 1,176-point k-mesh for the density of states): 87 s on 16 vCPUs (Intel Xeon).", "Together these used 49 vCPU-minutes."]}}